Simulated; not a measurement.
{"material": "amorphous SiO₂/largely crystalline HfO₂ with an oxide layer of 50% Nb and 50% Sc, at 10.9×10¹⁴ cations/cm²", "family": "thinner and thicker dipole layers between amorphous silica and largely crystalline hafnia", "design": {"dopant": "Nb", "codopant": "Sc", "share": 50, "cations": 12}, "added_cations_1e14_per_cm2": {"Nb": 5.44, "Sc": 5.44}, "method": "Learned potentials made this structure. NEP89 quenched the two films, and PET-MAD relaxed them, and then, with every mass set to 25 u, melted the middle of the stack at 5000 K, held it at 3200 K for 4.5 ps, cooled it to 1400 K in 9 ps and then to 100 K, and relaxed it. r²SCAN at 500 eV (PAW, Γ point, dipole correction) then relaxed it for up to 12 steps, towards 0.12 eV/Å. Atoms tagged 0 stayed where the potentials put them, and those tagged 2 moved as one body. The undoped stacks' and crystalline oxides' values were calculated beforehand in the DFT code, with the same PAW files. A threshold shift is the vacuum step of a blank, which is the same stack with a layer of HfO₂, less this stack's. The blank's layer has as many cations as this one. What HSE06 adds to the blank is taken from a blank with eight. No cell was tested for whether bonds still join the silica to the hafnia.", "check_against_measurements": "At this dose the method failed its check. With La, Al and Y, mean shifts from the blank were 0.37 V off, where predicting no shift gives 0.29, though the three came out in the measured order. From the stack with no layer, which wasn't the check's zero, they were 0.20 V off. The measured values were interpolated or scaled from other doses, and the other elements and quantities are unchecked at this one. No measured shift was compared for Nb. Measured with Sc alone, in other stacks: −0.05 V for a whole film of its oxide, with fixed charge taken out (Adachi et al., ECS Transactions 11(4), 157, 2007).", "limits": "There is no silicon channel, gate metal or fixed charge, and the layer was put at the interface by hand. The potentials have no explicit long-range electrostatics. PET-MAD's energies favour large dipoles more than r²SCAN's do, so it probably exaggerates differences between layers. The slab's free faces can set its gap. The melt's height is fixed by an assumed volume for each oxide, which the added thickness mostly repeats.", "note": "This is one small glass. Its step scatters from glass to glass by 0.6 to 1.2 V, depending on the layer, so only the mean of many is a prediction. A state's shares are as the DFT code divides it among the atoms, and another division would give other shares.", "zero_of_the_shifts": "The blank only adds HfO₂ to HfO₂, which should shift nothing, yet its vacuum step lies 0.41 ± 0.05 V from that of the stack with no layer, for an unknown cause. So the zero of these shifts is unsure by about that much, and those from the blank were mostly more negative than the measured ones. This layer's mean shift is negative from the blank and positive from the stack with no layer, so the calculation doesn't show which way it moves a threshold.", "threshold_shift_of_all_cells_V": {"mean": -0.199, "standard_error": 0.065, "cells": 128, "mean_from_the_stack_with_no_layer": 0.211}, "r2SCAN": {"vacuum_step_hafnia_less_silica_eV": -1.197, "slab_gap_eV": 3.244, "highest_filled_state_shares": {"O": 0.95, "Si": 0.0, "Hf": 0.05, "Nb": 0.0, "Sc": 0.0}, "lowest_empty_state_shares": {"O": 0.32, "Si": 0.0, "Hf": 0.03, "Nb": 0.63, "Sc": 0.01}, "threshold_shift_V": -0.642, "largest_force_left_eV_per_angstrom": 0.112, "dopants": {"Nb": {"effective_coordination_number": 4.84, "oxygen_bond_angstrom": 1.929, "share_of_its_oxygens_on_Si": 0.23, "share_of_its_oxygens_on_Hf": 0.46}, "Sc": {"effective_coordination_number": 5.1, "oxygen_bond_angstrom": 2.087, "share_of_its_oxygens_on_Si": 0.36, "share_of_its_oxygens_on_Hf": 0.46}}, "Si_O_Si_bridges": 41, "oxygens_on_one_Si": 14, "O_O_bonds": 0}, "structure_from_the_learned_potentials": {"cell_angstrom": [10.5, 10.5, 31.0], "elements": "O O O O O Si Si O O O O O O O Si O O Si O O O Si Si Si Si O O Si O O O Si O Si O O O O O O O Si O O O Si O Si O O Si Si O O Si O Si O O Si Si O O O Si O Si O O Si O Si O O O O Hf Hf O Hf Hf O O O O O O O O Hf O O Hf Hf O Hf O Hf Hf O O O Hf O Hf Hf O Hf O Hf O O O O Hf O Hf Hf O Hf O Hf O Hf O O O O O O O O O O O O O O O Hf Hf Hf O O O O Nb O O O O O Sc Sc O Nb O Nb O O O O O Sc O O Nb O O Sc O Nb O O O Sc O Sc Nb O", "tags": "000100001100000111100001011101001111100100100110101111101101001110011110211212212211111222212122211111211222112122121222111211122212112221212112111111111111111111111111111111111111", "positions_angstrom": [[8.595, 2.858, 5.44], [7.49, 2.323, 7.751], [4.572, 2.184, 8.035], [7.734, 2.809, 17.124], [8.938, 7.068, 8.692], [7.246, 3.088, 6.342], [4.482, 1.883, 6.446], [7.182, 4.684, 6.624], [6.512, 4.746, 11.301], [2.67, 6.452, 11.887], [0.291, 10.341, 8.105], [3.583, 8.041, 5.989], [9.866, 8.601, 6.399], [5.073, 6.066, 6.553], [10.054, 2.414, 6.043], [0.636, 5.379, 13.53], [2.793, 8.913, 10.78], [3.986, 1.872, 9.526], [4.225, 3.843, 12.996], [5.875, 2.416, 5.762], [7.478, 7.368, 6.59], [3.532, 6.531, 6.593], [8.811, 2.454, 8.673], [6.198, 8.893, 11.228], [6.568, 6.095, 7.127], [8.483, 3.585, 9.772], [4.39, 0.351, 9.851], [7.134, 0.818, 12.737], [2.935, 6.519, 8.113], [3.548, 4.858, 9.975], [10.207, 0.818, 5.705], [3.209, 9.513, 6.576], [5.6, 1.39, 16.157], [10.463, 9.497, 11.935], [1.036, 0.187, 11.803], [3.051, 1.625, 12.418], [9.057, 1.152, 9.581], [2.65, 5.409, 5.779], [6.499, 6.269, 8.748], [4.764, 2.676, 10.706], [4.184, 0.282, 6.201], [2.167, 3.931, 6.32], [0.986, 5.628, 9.825], [8.343, 9.506, 8.218], [10.048, 2.59, 7.653], [7.77, 6.762, 9.743], [5.795, 1.728, 12.921], [9.527, 10.202, 9.115], [8.745, 5.89, 10.767], [0.786, 3.398, 5.616], [6.127, 2.76, 16.888], [1.764, 1.579, 11.411], [9.767, 9.37, 10.482], [5.192, 8.553, 9.969], [2.471, 8.024, 12.098], [2.064, 4.099, 7.954], [3.833, 9.366, 9.638], [3.028, 8.573, 13.506], [1.741, 9.798, 5.981], [8.046, 4.441, 11.077], [8.673, 8.107, 7.423], [3.147, 9.31, 8.178], [0.783, 8.063, 12.094], [4.084, 9.196, 16.108], [9.733, 2.637, 12.632], [3.262, 2.797, 5.915], [2.335, 5.307, 9.025], [7.379, 7.893, 10.798], [8.548, 1.568, 12.392], [4.479, 2.411, 12.293], [2.422, 4.098, 15.485], [0.245, 10.005, 6.515], [3.905, 2.727, 25.493], [10.276, 0.921, 20.004], [7.956, 8.256, 19.521], [1.463, 2.727, 25.553], [8.875, 0.993, 21.423], [2.613, 4.476, 25.128], [9.113, 7.976, 23.539], [1.072, 9.726, 20.084], [0.024, 6.225, 24.029], [9.154, 9.731, 25.489], [4.849, 6.223, 22.015], [10.184, 6.201, 21.989], [2.716, 8.299, 19.295], [5.049, 9.694, 21.866], [5.212, 4.67, 20.012], [9.153, 2.73, 25.492], [6.712, 2.728, 25.546], [2.612, 0.976, 25.127], [6.392, 0.978, 23.728], [7.796, 2.721, 21.63], [7.859, 4.478, 25.12], [3.698, 4.523, 21.424], [1.463, 9.724, 25.552], [0.026, 2.728, 24.023], [9.115, 0.984, 23.535], [1.048, 2.7, 20.035], [3.568, 0.971, 21.402], [5.494, 7.941, 20.199], [2.513, 2.738, 21.611], [8.3, 6.242, 18.078], [2.612, 7.975, 25.129], [5.208, 0.857, 20.136], [1.454, 6.156, 19.406], [5.274, 6.228, 24.019], [6.388, 4.478, 23.729], [7.859, 7.977, 25.121], [7.737, 4.272, 19.633], [6.311, 2.738, 20.21], [3.865, 0.978, 23.541], [7.778, 6.263, 21.312], [6.712, 6.229, 25.545], [3.905, 9.73, 25.499], [9.088, 7.888, 21.416], [3.864, 7.982, 23.542], [3.799, 7.916, 21.403], [7.862, 0.978, 25.119], [1.141, 0.977, 23.737], [0.028, 9.726, 24.022], [7.644, 0.951, 19.636], [9.03, 4.548, 21.382], [10.314, 2.802, 21.749], [5.275, 2.728, 24.02], [0.404, 6.829, 17.721], [10.001, 4.727, 16.204], [5.031, 2.776, 21.82], [1.139, 4.479, 23.742], [1.465, 6.226, 25.56], [3.908, 6.228, 25.496], [10.278, 9.685, 21.817], [6.713, 9.729, 25.547], [2.842, 6.079, 17.947], [0.536, 2.637, 11.628], [9.11, 4.484, 23.536], [3.861, 4.482, 23.539], [9.154, 6.227, 25.5], [7.745, 10.229, 16.879], [1.14, 7.972, 23.74], [3.955, 7.756, 17.648], [5.274, 9.729, 24.023], [6.834, 6.306, 19.488], [2.522, 9.642, 21.562], [6.39, 7.979, 23.73], [6.885, 10.352, 11.451], [5.493, 8.587, 12.626], [4.69, 7.942, 14.332], [10.251, 9.636, 18.273], [7.342, 0.194, 14.216], [2.365, 1.859, 9.91], [2.56, 4.168, 19.527], [9.602, 9.565, 13.292], [4.561, 5.282, 11.561], [0.492, 5.989, 11.617], [5.534, 9.421, 18.196], [5.89, 10.035, 16.448], [10.342, 2.637, 18.23], [9.468, 7.882, 17.915], [8.988, 4.049, 12.347], [9.229, 8.223, 16.041], [5.386, 2.807, 18.34], [5.358, 4.053, 16.22], [6.312, 8.567, 15.234], [4.171, 4.872, 14.835], [4.938, 6.255, 13.5], [10.371, 2.636, 14.113], [0.656, 4.206, 14.922], [2.516, 6.283, 21.143], [3.985, 6.733, 15.726], [9.235, 0.959, 17.99], [5.383, 6.401, 18.041], [8.896, 9.862, 15.115], [2.25, 0.976, 19.774], [7.686, 9.731, 21.577], [0.088, 7.784, 20.009], [4.252, 4.629, 18.185], [9.921, 0.558, 15.897], [9.094, 4.211, 17.928], [6.308, 9.732, 20.24], [10.448, 4.704, 19.795]]}, "structure_after_r2SCAN": {"cell_angstrom": [10.5, 10.5, 31.0], "elements": "O O O O O Si Si O O O O O O O Si O O Si O O O Si Si Si Si O O Si O O O Si O Si O O O O O O O Si O O O Si O Si O O Si Si O O Si O Si O O Si Si O O O Si O Si O O Si O Si O O O O Hf Hf O Hf Hf O O O O O O O O Hf O O Hf Hf O Hf O Hf Hf O O O Hf O Hf Hf O Hf O Hf O O O O Hf O Hf Hf O Hf O Hf O Hf O O O O O O O O O O O O O O O Hf Hf Hf O O O O Nb O O O O O Sc Sc O Nb O Nb O O O O O Sc O O Nb O O Sc O Nb O O O Sc O Sc Nb O", "tags": "000100001100000111100001011101001111100100100110101111101101001110011110211212212211111222212122211111211222112122121222111211122212112221212112111111111111111111111111111111111111", "positions_angstrom": [[8.595, 2.858, 5.44], [7.49, 2.323, 7.751], [4.572, 2.184, 8.035], [7.633, 2.566, 16.942], [8.938, 7.068, 8.692], [7.246, 3.088, 6.342], [4.482, 1.883, 6.446], [7.182, 4.684, 6.624], [6.535, 4.724, 11.275], [2.674, 6.355, 11.893], [0.291, 10.341, 8.105], [3.583, 8.041, 5.989], [9.866, 8.601, 6.399], [5.073, 6.066, 6.553], [10.054, 2.414, 6.043], [0.708, 5.195, 13.497], [2.847, 8.789, 10.728], [3.981, 1.846, 9.507], [4.215, 3.775, 12.927], [5.875, 2.416, 5.762], [7.478, 7.368, 6.59], [3.532, 6.531, 6.593], [8.811, 2.454, 8.673], [6.176, 8.828, 11.164], [6.568, 6.095, 7.127], [8.51, 3.589, 9.762], [4.359, 0.329, 9.88], [7.126, 0.734, 12.67], [2.935, 6.519, 8.113], [3.551, 4.827, 9.95], [10.207, 0.818, 5.705], [3.209, 9.513, 6.576], [5.514, 1.186, 15.938], [10.493, 9.421, 11.864], [1.076, 0.098, 11.711], [3.047, 1.568, 12.365], [9.056, 1.15, 9.58], [2.65, 5.409, 5.779], [6.499, 6.269, 8.748], [4.777, 2.65, 10.671], [4.184, 0.282, 6.201], [2.167, 3.931, 6.32], [0.986, 5.61, 9.824], [8.343, 9.506, 8.218], [10.048, 2.59, 7.653], [7.783, 6.719, 9.747], [5.8, 1.659, 12.856], [9.527, 10.202, 9.115], [8.782, 5.85, 10.768], [0.786, 3.398, 5.616], [6.034, 2.541, 16.696], [1.763, 1.521, 11.355], [9.745, 9.323, 10.446], [5.256, 8.554, 9.835], [2.469, 7.93, 12.038], [2.064, 4.099, 7.954], [3.862, 9.333, 9.61], [2.952, 8.514, 13.457], [1.741, 9.798, 5.981], [8.065, 4.41, 11.08], [8.673, 8.107, 7.423], [3.147, 9.31, 8.178], [0.786, 7.977, 11.997], [4.036, 9.022, 15.979], [9.725, 2.546, 12.596], [3.262, 2.797, 5.915], [2.335, 5.307, 9.025], [7.356, 7.792, 10.846], [8.542, 1.482, 12.345], [4.48, 2.343, 12.243], [2.435, 3.923, 15.521], [0.245, 10.005, 6.515], [3.69, 2.45, 25.288], [10.112, 0.662, 19.828], [7.794, 7.997, 19.351], [1.249, 2.449, 25.349], [8.691, 0.725, 21.229], [2.398, 4.198, 24.923], [8.898, 7.698, 23.334], [0.908, 9.451, 19.905], [-0.19, 5.948, 23.824], [8.939, 9.453, 25.284], [4.653, 5.951, 21.8], [9.993, 5.92, 21.782], [2.579, 8.087, 19.143], [4.852, 9.414, 21.657], [5.025, 4.396, 19.806], [8.938, 2.453, 25.287], [6.497, 2.45, 25.342], [2.397, 0.698, 24.922], [6.178, 0.701, 23.523], [7.597, 2.449, 21.438], [7.644, 4.2, 24.916], [3.511, 4.256, 21.219], [1.249, 9.447, 25.347], [-0.188, 2.45, 23.818], [8.901, 0.706, 23.331], [0.877, 2.425, 19.853], [3.38, 0.701, 21.206], [5.303, 7.67, 19.981], [2.315, 2.469, 21.421], [8.192, 5.994, 17.911], [2.398, 7.697, 24.924], [5.034, 0.597, 19.954], [1.28, 5.869, 19.218], [5.06, 5.951, 23.814], [6.174, 4.201, 23.525], [7.645, 7.699, 24.916], [7.562, 4.012, 19.438], [6.132, 2.473, 20.02], [3.65, 0.701, 23.337], [7.59, 5.997, 21.119], [6.498, 5.951, 25.34], [3.691, 9.453, 25.294], [8.909, 7.611, 21.218], [3.649, 7.704, 23.337], [3.604, 7.648, 21.196], [7.647, 0.701, 24.914], [0.926, 0.699, 23.533], [-0.187, 9.448, 23.818], [7.476, 0.675, 19.461], [8.837, 4.279, 21.184], [10.115, 2.536, 21.551], [5.06, 2.45, 23.815], [0.312, 6.62, 17.518], [9.969, 4.534, 16.117], [4.828, 2.51, 21.615], [0.924, 4.201, 23.537], [1.251, 5.948, 25.355], [3.694, 5.951, 25.291], [10.077, 9.407, 21.61], [6.499, 9.451, 25.342], [2.749, 5.868, 17.83], [0.514, 2.554, 11.577], [8.895, 4.206, 23.332], [3.647, 4.204, 23.334], [8.939, 5.95, 25.296], [7.668, 10.007, 16.756], [0.926, 7.694, 23.535], [3.861, 7.535, 17.516], [5.06, 9.451, 23.819], [6.68, 6.047, 19.287], [2.326, 9.382, 21.405], [6.176, 7.701, 23.525], [6.884, 10.271, 11.391], [5.353, 8.526, 12.495], [4.612, 7.83, 14.226], [10.124, 9.374, 18.118], [7.323, 0.057, 14.12], [2.359, 1.855, 9.866], [2.377, 3.895, 19.32], [9.635, 9.475, 13.214], [4.58, 5.245, 11.518], [0.479, 5.899, 11.615], [5.465, 9.201, 18.047], [5.82, 9.852, 16.304], [10.21, 2.381, 18.051], [9.347, 7.621, 17.742], [8.977, 3.966, 12.35], [9.125, 8.016, 15.872], [5.259, 2.539, 18.128], [5.317, 3.864, 16.052], [6.261, 8.42, 15.068], [4.132, 4.755, 14.737], [4.969, 6.153, 13.442], [10.387, 2.483, 14.063], [0.685, 4.03, 14.896], [2.323, 6.014, 20.942], [3.846, 6.599, 15.59], [9.114, 0.701, 17.848], [5.269, 6.141, 17.822], [8.86, 9.683, 14.995], [2.081, 0.698, 19.582], [7.492, 9.468, 21.406], [-0.075, 7.499, 19.82], [4.082, 4.359, 17.984], [9.884, 0.35, 15.81], [8.962, 3.957, 17.768], [6.135, 9.468, 20.063], [10.264, 4.44, 19.594]]}, "run_times": ["melt and quench of 2 cells with the learned potential PET-MAD, 64 runs (180 atoms): 2,268 to 5,567 s each on 4 vCPUs (AMD EPYC, Intel Xeon).", "r²SCAN relaxation, 128 runs (180 atoms): 93 to 1,139 s each on 16 vCPUs (AMD EPYC, Intel Xeon).", "HSE06 single point, 4 runs (180 atoms): 490 to 1,133 s each on 16 vCPUs (AMD EPYC, Intel Xeon)."]}